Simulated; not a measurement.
{"formula": "Mo2NiB2", "space_group": "P4/mbm", "property": "electric field gradients and quadrupole couplings", "method": {"name": "r²SCAN", "program": "our DFT code", "known_error": "In our tests on 74 crystals, 83 quadrupole couplings of various elements lay typically 10% from the measured ones, and within 25% four times in five, though small ones can be far off."}, "notes": ["The gradients are for atoms at rest. Vzz is the tensor's principal value of largest size. A coupling is the size of eQVzz/h, for the isotope's tabulated quadrupole moment Q (Stone, IAEA, INDC(NDS)-0833, 2021).", "The gradient at Ni is less sure than the known error says. In our repeats of gradients over 0.3 × 10²¹ V/m² that passed our other checks, our DFT code's and VASP's sizes differed by over a quarter at 17 of 48 sites of Ni and 12 of 44 of Ir, against 4% of all others."], "caution": "Some of these results are doubtful; see the notes after them.", "values": {"sites": {"Mo": {"Vzz_1e21_V_per_m2": -4.25, "asymmetry": 0.16, "isotope": "95Mo", "quadrupole_coupling_size_MHz": 2.26, "highest_NQR_line_MHz": 0.675}, "Ni": {"Vzz_1e21_V_per_m2": -2.06, "asymmetry": 0.0, "isotope": "61Ni", "quadrupole_coupling_size_MHz": 8.08, "highest_NQR_line_MHz": 4.04}, "B": {"Vzz_1e21_V_per_m2": -0.36, "asymmetry": 0.24, "Vzz_axis": "along c", "isotope": "11B", "quadrupole_coupling_size_MHz": 0.35, "highest_NQR_line_MHz": 0.177}}}, "structure": {"cell": {"a": 5.673, "c": 3.192}, "sites": [["Mo", "4g", 0.1784, 0.6784, 0], ["Ni", "2b", 0, 0, 0.5], ["B", "4h", 0.3877, 0.8877, 0.5]], "relaxed_in": "r²SCAN", "starting_structure": "a calculated one from the Alexandria database"}, "ground_state": {"method": "r²SCAN", "program": "our DFT code", "energy_above_hull_meV_per_atom": 65, "magnetic_order": "none"}, "notes_on_the_results": {"notes": ["By Löwdin's projections, B's p orbital along the axis of Vzz holds 0.91 electrons, and the two across it 0.88 each on average. These counts move charge from anions to cations, so they compare only between sites with like neighbours, and to about 0.03 electron. In our tests an imbalance of under 0.2 electron followed the gradient poorly.", "At Mo and Ni, a coarser mesh of k-points may change the gradient by up to a quarter, or by 0.04 × 10²¹ V/m² where it is small.", "The remaining notes are on the crystal's structure and ground state.", "The crystal lies 65 meV per atom above another structure of this formula, a measured one (COD 1510766) in space group Immm."]}, "run_times": {"this_property": ["Our DFT code, r²SCAN single point with electric field gradients (10 atoms, 3,600 k-points): 20 s on 16 vCPUs (Intel Xeon).", "Our DFT code, r²SCAN single point with electric field gradients (10 atoms, 1,792 k-points): 32 s on 4 vCPUs (Intel Xeon).", "Our DFT code, r²SCAN single point (10 atoms, 792 k-points): 48 s on 4 vCPUs (Intel Xeon).", "Together these used 11 vCPU-minutes."]}}